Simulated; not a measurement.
{"formula": "SrMg2ZnGa", "space_group": "I4mm", "property": "plasma frequency and Fermi velocity", "method": {"name": "r²SCAN", "program": "The DFT code and BoltzTraP2 26.3.1", "known_error": "In our tests on 28 metals, its plasma frequencies missed the measured ones by 13% in the median and were mostly too high, most of all in the magnets Fe and FeSn, at 1.7 and 2.6 times the measured."}, "notes": ["BoltzTraP2 interpolated the bands from 990 irreducible k-points. The sums over the Fermi surface are at 300 K, without spin–orbit coupling. The plasma frequency is Drude's, unscreened. All electrons are taken to have one mean free path λ, which isn't calculated. Correlations that make electrons heavier are left out."], "values": {"plasma_frequency_eV": 5.38, "rms_fermi_velocity_1e5_m_per_s": 6.46, "resistivity_times_mean_free_path_1e-16_ohm_m2": 11.9, "lowest_plasma_frequency_eV": 4.9, "highest_plasma_frequency_eV": 6.21, "resistivity_times_mean_free_path_along_best_axis_1e-16_ohm_m2": 10.7, "resistivity_times_mean_free_path_along_worst_axis_1e-16_ohm_m2": 12.6}, "structure": {"cell": {"a": 4.543, "c": 11.67}, "sites": [["Sr", "2a", 0, 0, 0], ["Mg", "4b", 0, 0.5, 0.2465], ["Zn", "2a", 0, 0, 0.3915], ["Ga", "2a", 0, 0, 0.6062]], "relaxed_in": "r²SCAN", "starting_structure": "a calculated one from the Open Quantum Materials Database"}, "ground_state": {"method": "r²SCAN", "program": "dft", "energy_above_hull_meV_per_atom": 9, "magnetic_order": "none"}, "notes_on_the_results": {"notes": ["The plasma frequency is 4.90 eV in the ab plane and 6.21 along c, with a root mean square of 5.38. On their own k-mesh, these sums have 0.64 states per eV and atom at the Fermi level.", "The resistivity times λ is 12.6 × 10⁻¹⁶ Ω m² in the ab plane and 10.7 along c, with a harmonic mean of 11.9."]}, "run_times": {"this_property": ["r²SCAN single point with band energies, 5 runs (5 atoms, 400 k-points): from 13 s (bands at 65 k-points) to 34 s (bands at 320 k-points) on 4 vCPUs (AMD EPYC), summing to 2.0 min.", "r²SCAN single point with band energies, 2 runs (5 atoms, 400 k-points): 9 s (bands at 387 k-points) and 15 s (bands at 990 k-points) on 16 vCPUs (AMD EPYC).", "BoltzTraP2, band interpolation and Boltzmann transport, 4 runs (5 atoms, 5 bands): from 14 s (153 irreducible k-points) to 21 s (990 irreducible k-points) on 4 vCPUs (AMD EPYC), summing to 66 s.", "Together these used 19 vCPU-minutes."]}}